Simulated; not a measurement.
{"formula": "AgIn3P2Se2", "space_group": "P-4m2", "property": "point defect", "of": {"defect": "Se vacancy"}, "method": {"name": "r²SCAN+rVV10 supercell at one k-point, searched from several starting structures in PBEsol, corrected for its size, and set against HSE06's band edges", "program": "VASP 6.6.1, with our DFT code for the band edges and the permittivity, and pydefect 0.10.1 for the correction", "known_error": "Seven anion vacancies' levels were 0.6 eV from measured ones on average; formation energies were 0.5 eV off for Schottky and Frenkel pairs, nearly all in halides, and a like calculation of neutral oxygen vacancies was 0.8 eV off."}, "notes": ["The remaining notes are on the crystal's structure and ground state.", "r²SCAN+rVV10 puts Cu's and Ag's filled d levels too high, so such a compound's gap is typically 0.6 to 1.1 eV too narrow, and can close."], "caution": "Some of these results are doubtful; see the notes after them.", "structure": {"cell": {"a": 4.175, "c": 12.172}, "sites": [["Ag", "1a", 0, 0, 0], ["In", "1d", 0, 0, 0.5], ["In", "2f", 0.5, 0.5, 0.2597], ["P", "2g", 0, 0.5, 0.3795], ["Se", "2g", 0, 0.5, 0.8686]], "relaxed_in": "r²SCAN+rVV10", "starting_structure": "a calculated one, made by putting other elements into a structure from the Materials Project or the Crystallography Open Database and relaxing it with the learned potential PET-OMat"}, "values": {"host_band_gap_eV": 0.94, "stable_charges": [2, 0, -2], "further_charges_may_be_stable": true, "transition_levels": [{"charges": "+2/0", "above_valence_band_eV": 0.15, "below_conduction_band_eV": 0.79}, {"charges": "0/-2", "above_valence_band_eV": null, "below_conduction_band_eV": null}], "formation_energy_with_fermi_level_at_valence_band_top_eV": {"+2": 1.53, "+1": 1.95, "0": 1.82, "-2": 3.4}, "formation_energy_with_fermi_level_in_mid_gap_eV": 1.82, "growth_for_these_energies": {"favours_the_defect": "most", "chemical_potentials_from_elements_at_0_K_eV": {"Se": -0.7}, "in_equilibrium_with": ["the phases into which the crystal would decompose, in its place", "elemental Ag", "solid AgP₂ from the Materials Project", "solid InP from the Materials Project", "solid AgIn₅Se₈ (structure by analogy)"]}, "capture_of_a_carrier": {"charge_before": 2, "captures": "electron", "zero_phonon_line_eV": 0.52, "relaxation_energy_eV": 0.64, "mean_phonon_energy_meV": 10, "huang_rhys_factor": 64.1, "classical_barrier_to_nonradiative_capture_eV": 0.01, "emission_peak_if_radiative_eV": null, "emission_width_at_300_K_eV": null}}, "ground_state": {"method": "r²SCAN+rVV10", "program": "our DFT code", "energy_above_hull_meV_per_atom": 12, "magnetic_order": "none"}, "notes_on_the_results": {"notes": ["Charges from +2 to −2 were calculated, in a supercell of 64 atoms whose images lie 11.8 Å apart. There, at one mean-value k-point, away from Γ, VASP relaxed 14 defect structures with PBEsol, and then, with r²SCAN+rVV10, the best at each charge that the defect held. A relaxation stops, often at its first step in the second functional, once it is predicted to gain under 4 meV more in the first or 8 meV in the second, and that gain is counted. One that runs out of steps may have up to 50 meV left. The size correction (after Kumagai and Oba) uses a static permittivity of 10.3 to 11.2 by axis, from our DFT code's perturbation theory with r²SCAN. That functional gives this crystal a direct gap of only 0.47 eV, so the permittivity is a rough one, from a coarse k-mesh that avoids the points of high symmetry.", "Aligned by the mean electrostatic potential, HSE06's valence-band top lies 0.33 eV below r²SCAN+rVV10's, and its conduction-band bottom 0.18 eV above r²SCAN+rVV10's, whose gap is 0.42 eV with the supercell's settings. Unless it is said below, a deep level stays put while those edges move, so its depth changes by that edge's shift.", "The level (+2/0) takes more than one electron at once (negative U), and there the charge +1 lies 0.27 eV higher. It isn't clear whether one of its orbitals shifts with a band edge from r²SCAN to HSE06, which leaves its acceptor level (between 0.46 and 0.79 eV above the valence-band top) unsettled.", "At a charge of +2, its 2 nearest In (at first 2.61 Å away) move about 0.5 Å outwards, and its 2 nearest Ag (at first 2.63 Å away) move about 0.65 Å outwards. At a charge of 0, its 2 nearest In (at first 2.61 Å away) move about 0.45 Å inwards, and its 2 nearest Ag (at first 2.63 Å away) move about 0.65 Å outwards. At a charge of −2, one Ag atom nearby moves 1.1 Å towards the site, and then has 3 Se at 2.70 to 3.13 Å, 1 Ag at 2.72 Å and 2 In at 2.90 to 2.98 Å, while one other Ag atom moves 1.1 Å towards the site.", "These energies put the crystal 12 meV per atom above its competing phases of other formulas, which is within the functional's error, so it is taken as level with them, which narrows the chemical potentials' range or fixes them.", "At a charge of +2 the defect can capture an electron from the conduction-band bottom, which frees 0.52 eV. The atoms then move, by 8.3 amu^½ Å in mass-weighted distance, and give 0.64 eV to phonons, which is more than that, so it gives off no light. Of that relaxation, 0.05 eV is the correction for the cell's size, mostly for the ions' polarisation beyond it. The motion and its forces are only those within the cell. By the forces that set off that motion, the phonons' mean energy is 10 meV, and so the Huang–Rhys factor is 64. The two states' parabolas cross 0.01 eV up, which is the classical barrier to capture without light. Any error in HSE06's gap passes into these energies. This capture is at the level (+2/+1), 0.42 eV above the valence-band top and 0.52 eV below the conduction-band bottom. That isn't among the levels above, since the state at a charge of +1 misses being stable by 0.27 eV where it comes nearest. In that state, with one unpaired electron and 45% of the atoms' spin on one In, its 2 nearest In (at first 2.61 Å away) move by up to 0.4 Å outwards and 0.2 Å inwards, and its 2 nearest Ag (at first 2.63 Å away) move about 0.65 Å outwards. Stiff modes rule the phonons' mean energy, so the Huang–Rhys factor is a lower bound. In our tests in GaN, this method's emission peaks were 0.15 to 0.9 eV too low.", "That near the valence-band top, and at so high a charge, (+2/0) may not lie in the gap at all, given the error of the correction for the cell's size. Not every starting structure settled in the search for a distortion that traps an electron at a charge of +2, so a lower state at a charge of +1 may have been missed.", "These numbers aren't settled, and are only for information. With the Fermi level at the valence-band top, the formation energy came out at 2.62 eV at a charge of −1. Counted from the valence-band top, the runs put the level (0/−2) at 0.79 eV.", "The level (+2/0) lies inside r²SCAN's own valence band, and would leave the gap if it moved with that edge to HSE06's. Only the nearest neighbours are listed, so longer bonds may be left out."]}, "run_times": {"this_property": ["Our DFT code, r²SCAN single point, 2 runs (8 atoms): 8 s (50 k-points) and 14 s (243 k-points) on 4 vCPUs (AMD EPYC).", "Our DFT code, r²SCAN single point with band energies, 2 runs (8 atoms, 128 k-points): 12 s (bands at 3 k-points) and 20 s (bands at 78 k-points) on 4 vCPUs (AMD EPYC).", "Our DFT code, HSE06 single point, 2 runs (8 atoms, 147 k-points): 49 to 68 s each on 16 vCPUs (AMD EPYC).", "Our DFT code, r²SCAN single point with band energies (8 atoms, 147 k-points, bands at 4 k-points): 12 s on 4 vCPUs (AMD EPYC).", "Our DFT code, r²SCAN DFPT permittivity and Born charges with their ground state (8 atoms, 36 k-points): 3.8 min on 4 vCPUs (AMD EPYC).", "Our DFT code, r²SCAN DFPT Γ-point phonons with their ground state (8 atoms, 36 k-points): 12 min on 4 vCPUs (AMD EPYC).", "pydefect, finite-size charge corrections, 16 runs: 2 to 3 s each on 4 vCPUs (AMD EPYC), summing to 35 s.", "Its runs, timed or not, include those on the perfect crystal, and any on an element, but not those behind its hull of competing phases."]}}